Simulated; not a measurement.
{"series": "Knocking Ga, kicked with one shared ligand, off bare amorphous InGaZnO₄, along the normal, after a modification (4 in the cell, or 3.4 per nm²)", "what_changes": "the modifier, and with it the site", "about": "These values are gathered from the members' own records, and the series may have further members that aren't given here. A pair of members is compared in the methods that have both. The methods disagree on it if two put it in opposite orders, each by more than any stated margin, and it's otherwise too close to tell if one is within that margin. Signs are counted likewise. A percentage is null where the mean size is within the margin. Agreement between methods doesn't show that they're right.", "quantities": [{"quantity": "the least kick that takes it off, in eV", "methods_and_checks": ["Molecular dynamics in r²SCAN in VASP, on few k-points, with each threshold found to within 3%. Where surfaces are compared, each has one site, chosen for its few bonds to the host, and beside a foreign atom if any is. It needn't be the easiest site. A group's atoms all get the same velocity, and the threshold for a recoil of just one of them could be quite different. A sample was searched again in other functionals. Three thresholds in r²SCAN were checked against electron-beam damage. A threshold's largest part is the energy to free an atom, which was checked by 24 elements' cohesive energies, without zero-point or spin–orbit terms. In r²SCAN those are a mean of 0.36 eV (6%) off, and the differences between elements 0.51 eV (25%), of which 94% have the right sign. The three thresholds meet the marks that were set beforehand, and those differences miss theirs, of 20%. Neither check has a surface of this sort, so it's unchecked."], "members": [{"member": "O replaced by 2 Br: GaBr from atom 72, with 4 bonds to In and O", "note": "The search was stopped unfinished, for want of computing time. A kick of 18.08 eV took the Ga off, as GaBr. One of 15.26 eV didn't. A weaker kick tears the group apart, so this doesn't show how strongly its leading atom is held. Its own record lists doubts."}, {"member": "O replaced by 2 Cl: GaCl from atom 87, with 4 bonds to In and O", "note": "GaCl₂O leaves. After a weaker kick it comes back while moving fast sideways, and might then bounce off. Its own record lists doubts.", "r²SCAN": 16.1}, {"member": "O replaced by 2 F: GaF from atom 86, with 5 bonds to F, O and Zn", "note": "GaF₃ leaves. After a weaker kick it comes back while moving fast sideways, and might then bounce off.", "r²SCAN": 14.5}]}, {"quantity": "the frozen removal energy, in eV", "methods_and_checks": ["In VASP, on few k-points. The energy to take the kicked atoms far away with every atom frozen, theirs and the slab's, as single points on the r²SCAN structure. The slab and the free atoms are each neutral, and each the lowest that a few starting spins led to. The other methods start from r²SCAN's electronic states, and only rVV10 has long-range dispersion. Nothing relaxes, so it's more than a desorption energy. It can't be measured."], "members": [{"member": "O replaced by 2 Br: GaBr from atom 72, with 4 bonds to In and O", "note": "Its own record lists doubts.", "r²SCAN": 8.51, "r²SCAN+rVV10": 8.94, "PBEsol": 8.23, "RPBE": 6.47, "HSE06": 8.52}, {"member": "O replaced by 2 Cl: GaCl from atom 87, with 4 bonds to In and O", "note": "Its own record lists doubts.", "r²SCAN": 8.34, "r²SCAN+rVV10": 8.71, "PBEsol": 8.29, "RPBE": 6.38, "HSE06": 8.34}, {"member": "O replaced by 2 F: GaF from atom 86, with 5 bonds to F, O and Zn", "r²SCAN": 9.86, "r²SCAN+rVV10": 10.16, "PBEsol": 9.4, "RPBE": 7.54, "HSE06": 9.89}], "agreement": {"margin": 0.1, "all methods": {"on_each_member's_sign": {"agree": 3, "disagree": 0}, "on_each_pair's_order": {"agree": 2, "disagree": 0, "too_close_to_tell": 1}}, "r²SCAN+rVV10 against r²SCAN": {"on_each_member's_sign": {"agree": 3, "disagree": 0}, "on_each_pair's_order": {"agree": 3, "disagree": 0}, "mean_difference": 0.367, "mean_absolute_difference_as_percent_of_the_mean_size": 4.1, "mean_absolute_difference_in_changes_between_members_as_percent_of_their_mean_size": 8.6}, "PBEsol against r²SCAN": {"on_each_member's_sign": {"agree": 3, "disagree": 0}, "on_each_pair's_order": {"agree": 2, "disagree": 0, "too_close_to_tell": 1}, "mean_difference": -0.263, "mean_absolute_difference_as_percent_of_the_mean_size": 3.0, "mean_absolute_difference_in_changes_between_members_as_percent_of_their_mean_size": 27.0}, "RPBE against r²SCAN": {"on_each_member's_sign": {"agree": 3, "disagree": 0}, "on_each_pair's_order": {"agree": 2, "disagree": 0, "too_close_to_tell": 1}, "mean_difference": -2.11, "mean_absolute_difference_as_percent_of_the_mean_size": 23.7, "mean_absolute_difference_in_changes_between_members_as_percent_of_their_mean_size": 23.7}, "HSE06 against r²SCAN": {"on_each_member's_sign": {"agree": 3, "disagree": 0}, "on_each_pair's_order": {"agree": 3, "disagree": 0}, "mean_difference": 0.0133, "mean_absolute_difference_as_percent_of_the_mean_size": 0.1, "mean_absolute_difference_in_changes_between_members_as_percent_of_their_mean_size": 2.0}}}]}